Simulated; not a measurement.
{"formula": "KLiRuCl6", "space_group": "P-31c", "property": "Bader charges", "method": {"name": "r²SCAN+rVV10, with Bader's analysis of the density", "program": "our DFT code", "known_error": "In our tests on over 100 crystals, our DFT code's and VASP's mean charges of an element differed by 0.01 e in the median, and by about 0.3 e at most, in perchlorates, where our DFT code's match a calculation with all the electrons."}, "notes": ["A Bader charge is not an oxidation state: in a salt it's usually smaller, and in an alloy it also counts how the atoms share the space.", "Our own script averages the atoms' charges, and gives any maximum of the density on a bond between two like atoms of a non-metal or metalloid to those atoms.", "The remaining notes are on the crystal's structure and ground state.", "Without a U, the gap in r²SCAN+rVV10 of a compound with moments on an open d shell can be several times too narrow.", "r²SCAN+rVV10 can choose the wrong magnetic order, or give one to a crystal that really has none."], "caution": "The crystal's structure or ground state is in some doubt; see the notes after the results.", "structure": {"cell": {"a": 6.316, "c": 13.434}, "sites": [["K", "2b", 0, 0, 0], ["Li", "2c", "1/3", "2/3", 0.25], ["Ru", "2d", "2/3", "1/3", 0.25], ["Cl", "12i", 0.0205, 0.3787, 0.6491]], "relaxed_in": "r²SCAN+rVV10", "starting_structure": "a calculated one from the Alexandria database"}, "values": {"mean_charges_e": {"K": 0.88, "Li": 0.91, "Ru": 1.45, "Cl": -0.54}, "mean_basin_volumes_Å3": {"K": 21.7, "Li": 3.5, "Ru": 12.5, "Cl": 31.3}}, "ground_state": {"method": "r²SCAN+rVV10", "program": "our DFT code", "energy_above_hull_meV_per_atom": 48, "magnetic_order": "ferromagnetic", "kind_of_order_is_decided_in_this_method": false}, "notes_on_the_results": {"notes": ["The basins leave out 3% of the cell, where the density is under 0.001 electrons per bohr³.", "The remaining notes are on the crystal's structure and ground state.", "The magnetic order is undecided, since the lowest states are too close to rank with confidence.", "The ground state leaves out spin–orbit coupling, which is strong on Ru, and can change or remove the moments, and with them the order and any gap."]}, "run_times": {"this_property": ["Our DFT code, r²SCAN+rVV10 single point with Bader charges (18 atoms, 96 k-points, spin-polarised): 15 s on 16 vCPUs (Intel Xeon)."]}}